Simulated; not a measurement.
{"material": "Ag on BAs(001)", "family": "semiconductors under one contact", "design": {"semiconductor": "BAs", "face": "(001)", "contact": "Ag"}, "name": "Ag on BAs(001)", "semiconductor": "BAs", "semiconductor_face": "(001)", "contact": "Ag", "contact_structure": "fcc", "contact_space_group": "Fm-3m", "spin": "none, so any magnetic order is left out", "terminating_element": null, "segregated_element": null, "method": "Periodic cells of alternating semiconductor and contact, each with two interfaces and its own orientation of the contact, which takes the strain. The learned potential PET-MAD chose each cell's endings and arrangement. Our DFT code then relaxed all but the semiconductor's middle in r²SCAN (PAW, 480 eV). A barrier joins r²SCAN's Fermi level to the bulk's HSE06 band edges through the electrostatic potential in that middle, with spin–orbit coupling in the valence edge. It and the interface energy are means of the cell's two interfaces. The interface energy is against the bulk semiconductor and the strained contact, whose strain energy is the learned potential's, at the chemical potentials given, which are in the middle of any range that is left free, and against the pure element for any added atoms. That with no reservoir has each cell at the potentials that favour it least, of those that the two crystals allow. A relaxation has settled once its forces are under 0.12 eV/Å and the next step promises under 0.03 eV, or once they are under 0.35 eV/Å and two steps have gained under 0.03 eV.", "check_against_measurements": {"summary": "The calculated electron barriers were compared with 84 published values, for cleanly laid metals and a few silicides on 16 semiconductors, and their difference between two semiconductors under one contact was 0.42 eV off (root mean square), or 0.38 eV without two partly finished cases. Diamond, SiC, GaN and ZnO were then set aside, as their barriers had been 0.6 to 1.2 eV off in separate checks of changing the contact, and on the other eleven it was 0.30 eV off, against 0.58 eV for predicting none, with barriers that were 0.16 eV too low on average, and nearly 0.4 eV on ZnS, ZnTe and CdTe. The difference between two contacts on one III–V crystal was worse than predicting none, and so was that between two nitrides or other such compounds on Si or Ge. On Ge, counting a later comparison, six of the seven contacts that were calculated under 0.35 eV measure 0.49 to 0.60. The ordered alloys, InAs, GaSb, AlSb, AlP, BP, BAs, BeTe, CdSe, the polar faces of CdS, compound contacts on any of these but Si and Ge, hole barriers, interface energies and the effect of changing the face are unchecked.", "properties": {"electron barrier": {"bar": "missed, with an error in a change of 0.42 eV, against a bar of 0.40 and 1.50 for predicting no change, once two partly finished cases are counted", "least_change_taken_as_resolved": "0.45 eV"}}, "failed": {"a barrier's change between two contacts on one III–V crystal": "an error in a change of 0.22 eV, against a bar of 0.40 and 0.17 for predicting no change", "a barrier's change between two nitrides or other such compounds on Si or Ge": "an error in a change of 0.36 eV, against a bar of 0.40 and 0.26 for predicting no change"}}, "notes": ["arsenic's chemical potential is against its layers as r²SCAN relaxed them, which lie much further apart than in grey arsenic", "every interface is clean and at 0 K; the search lets the outer 3 to 4 Å of each crystal mix, which for a reactive metal can take up most or all of the contact, as that may be only 11 Å thick", "the search is short and can miss the lowest arrangement, and the barriers have no image lowering or band bending", "the k-mesh is shifted to leave out the zone's centre, so states at a band's very edge aren't sampled; a negative barrier means that the Fermi level lies in the band, and its size is rough", "VASP supplied the band edges' small steps from the k-mesh to the true extrema, and the spin–orbit shift"], "caution": "Some of these results are doubtful; see the notes after them.", "electron_barrier_eV": 1.5, "hole_barrier_eV": 0.26, "hse06_band_gap_eV": 1.76, "interface_energy_J_per_m2": 0.81, "interface_energy_with_no_reservoir_J_per_m2": 0.88, "values_are": "means over the cells", "cells_without_a_result": 0, "barrier_standard_error_eV": 0.08, "barrier_standard_error_is": "from the 0.14 eV by which such a contact's cells usually scatter", "chemical_potentials_against_the_elements_eV": {"B": -0.1, "As": -0.1, "Ag": 0.0}, "cells": [{"contact_face": "(100)", "contact_strains_percent": [4.3, 4.3], "area_angstrom2": 45.8, "formula": "Ag35As44B40", "electron_barrier_eV": 1.41, "hole_barrier_eV": 0.35, "interface_energy_J_per_m2": 0.77, "k_mesh": [4, 4, 1], "largest_force_eV_per_angstrom": 0.028, "relaxation_settled": true, "thickest_mixed_layer_angstrom": 0.0, "contact_atoms": 35, "contact_atoms_over_3.6_angstrom_from_the_semiconductors": 25, "structure_from_the_learned_potential": {"lattice_angstrom": [[6.769, 0.0, 0.0], [0.0, 6.769, 0.0], [1.415, -2.662, 40.363]], "species": ["Ag", "Ag", "Ag", "Ag", "Ag", "Ag", "Ag", "Ag", "Ag", "Ag", "As", "As", "As", "As", "B", "B", "B", "B", "As", "As", "As", "As", "B", "B", "B", "B", "As", "As", "As", "As", "B", "B", "B", "B", "As", "As", "As", "As", "B", "B", "B", "B", "As", "As", "As", "As", "B", "B", "B", "B", "As", "As", "As", "As", "B", "B", "B", "B", "As", "As", "As", "As", "B", "B", "B", "B", "As", "As", "As", "As", "B", "B", "B", "B", "As", "As", "As", "As", "B", "B", "B", "B", "As", "As", "As", "As", "B", "B", "B", "B", "As", "As", "As", "As", "Ag", "Ag", "Ag", "Ag", "Ag", "Ag", "Ag", "Ag", "Ag", "Ag", "Ag", "Ag", "Ag", "Ag", "Ag", "Ag", "Ag", "Ag", "Ag", "Ag", "Ag", "Ag", "Ag", "Ag", "Ag"], "cartesian_positions_angstrom": [[3.365, 1.692, -15.714], [4.662, 5.765, -15.708], [2.066, 4.39, -15.709], [0.63, 0.415, -15.69], [6.105, 2.963, -15.69], [6.746, 5.074, -13.902], [2.619, 6.513, -13.807], [4.115, 3.638, -13.807], [5.355, 0.938, -13.679], [1.386, 2.444, -13.678], [5.068, 3.832, -11.367], [1.706, 6.326, -11.361], [1.684, 3.772, -11.351], [5.088, 6.385, -11.349], [6.767, 3.483, -10.173], [6.773, 6.674, -10.173], [3.383, 3.489, -10.164], [3.389, 6.669, -10.163], [3.385, 1.696, -9.086], [6.77, 1.694, -9.087], [6.77, 5.078, -8.872], [3.386, 5.079, -8.863], [1.692, 1.7, -7.848], [5.077, 1.69, -7.848], [1.692, 5.08, -7.705], [5.078, 5.078, -7.704], [5.08, 3.358, -6.581], [1.69, 0.032, -6.582], [1.693, 3.362, -6.58], [5.076, 0.028, -6.579], [3.386, 3.368, -5.384], [3.383, 6.789, -5.384], [0.001, 3.367, -5.382], [-0.001, 6.789, -5.382], [3.385, 5.079, -4.2], [3.385, 1.694, -4.177], [0.001, 5.078, -4.199], [0.0, 1.694, -4.176], [5.077, 1.692, -2.992], [5.077, 5.077, -2.992], [1.692, 1.692, -2.992], [1.692, 5.077, -2.992], [5.077, 3.384, -1.795], [5.077, 6.769, -1.795], [1.692, 3.384, -1.795], [1.692, 6.769, -1.795], [0.0, 6.769, -0.598], [0.0, 3.384, -0.598], [3.384, 6.769, -0.598], [3.384, 3.384, -0.598], [0.0, 1.692, 0.598], [0.0, 5.077, 0.598], [3.384, 1.692, 0.598], [3.384, 5.077, 0.598], [1.692, 5.077, 1.795], [1.692, 1.692, 1.795], [5.077, 5.077, 1.795], [5.077, 1.692, 1.795], [1.692, 6.769, 2.992], [1.692, 3.384, 2.992], [5.077, 6.769, 2.992], [5.077, 3.384, 2.992], [3.384, 3.383, 4.18], [3.384, 6.767, 4.18], [-0.001, 3.383, 4.196], [-0.001, 6.768, 4.196], [3.383, 5.076, 5.368], [3.384, 1.691, 5.369], [-0.0, 5.076, 5.4], [-0.0, 1.691, 5.399], [1.713, 5.075, 6.581], [5.053, 5.073, 6.579], [5.054, 1.688, 6.58], [1.713, 1.691, 6.581], [1.718, -0.001, 7.777], [5.049, 3.381, 7.777], [5.045, 6.764, 7.778], [1.722, 3.385, 7.779], [6.766, 6.764, 8.901], [6.769, 3.383, 8.902], [3.378, 6.765, 9.046], [3.388, 3.382, 9.046], [6.768, 1.689, 10.06], [6.767, 5.075, 10.069], [3.383, 1.69, 10.284], [3.382, 5.074, 10.284], [5.177, 1.693, 11.36], [1.588, 1.684, 11.362], [5.17, 5.079, 11.37], [1.593, 5.069, 11.371], [1.306, 6.754, 12.549], [5.46, 3.393, 12.546], [1.245, 3.369, 12.558], [5.512, 0.01, 12.563], [2.671, 6.526, 14.863], [4.164, 3.715, 14.876], [5.367, 0.994, 15.003], [1.464, 2.487, 15.008], [0.035, 5.132, 15.084], [4.697, 5.767, 16.883], [2.144, 4.481, 16.883], [6.117, 3.045, 16.899], [0.725, 0.438, 16.902], [3.416, 1.734, 16.909], [2.735, 6.485, 18.86], [0.039, 5.122, 18.795], [4.111, 3.757, 18.856], [1.399, 2.443, 18.834], [5.446, 1.037, 18.836], [0.716, 0.393, 20.77], [4.786, 5.795, 20.769], [2.06, 4.443, 20.778], [6.139, 3.085, 20.776], [3.424, 1.745, 20.79], [5.485, 1.054, 22.718], [2.759, 6.486, 22.696], [0.033, 5.111, 22.699], [4.078, 3.778, 22.714], [1.393, 2.414, 22.764]]}, "structure_relaxed_in_r2scan": {"lattice_angstrom": [[6.769, 0.0, 0.0], [0.0, 6.769, 0.0], [1.407, -2.672, 40.299]], "species": ["Ag", "Ag", "Ag", "Ag", "Ag", "Ag", "Ag", "Ag", "Ag", "Ag", "As", "As", "As", "As", "B", "B", "B", "B", "As", "As", "As", "As", "B", "B", "B", "B", "As", "As", "As", "As", "B", "B", "B", "B", "As", "As", "As", "As", "B", "B", "B", "B", "As", "As", "As", "As", "B", "B", "B", "B", "As", "As", "As", "As", "B", "B", "B", "B", "As", "As", "As", "As", "B", "B", "B", "B", "As", "As", "As", "As", "B", "B", "B", "B", "As", "As", "As", "As", "B", "B", "B", "B", "As", "As", "As", "As", "B", "B", "B", "B", "As", "As", "As", "As", "Ag", "Ag", "Ag", "Ag", "Ag", "Ag", "Ag", "Ag", "Ag", "Ag", "Ag", "Ag", "Ag", "Ag", "Ag", "Ag", "Ag", "Ag", "Ag", "Ag", "Ag", "Ag", "Ag", "Ag", "Ag"], "cartesian_positions_angstrom": [[3.375, 1.703, -15.71], [4.668, 5.775, -15.708], [2.069, 4.395, -15.71], [0.61, 0.418, -15.691], [6.126, 2.974, -15.69], [6.75, 5.082, -13.915], [2.601, 6.516, -13.846], [4.139, 3.654, -13.842], [5.349, 0.95, -13.694], [1.398, 2.445, -13.698], [5.051, 3.803, -11.376], [1.716, 6.354, -11.379], [1.674, 3.746, -11.372], [5.092, 6.412, -11.369], [6.756, 3.471, -10.194], [6.78, 6.685, -10.193], [3.376, 3.475, -10.177], [3.391, 6.681, -10.177], [3.383, 1.694, -9.076], [6.768, 1.694, -9.082], [6.769, 5.078, -8.899], [3.383, 5.078, -8.887], [1.69, 1.698, -7.848], [5.077, 1.688, -7.849], [1.689, 5.078, -7.72], [5.078, 5.077, -7.722], [5.079, 3.358, -6.59], [1.689, 0.028, -6.589], [1.692, 3.362, -6.587], [5.077, 0.024, -6.587], [3.385, 3.366, -5.39], [3.384, 6.788, -5.389], [-0.0, 3.366, -5.387], [-0.001, 6.788, -5.387], [3.384, 5.077, -4.202], [3.385, 1.693, -4.18], [-0.0, 5.077, -4.201], [-0.0, 1.693, -4.179], [5.077, 1.692, -2.992], [5.077, 5.077, -2.992], [1.692, 1.692, -2.992], [1.692, 5.077, -2.992], [5.077, 3.384, -1.795], [5.077, 6.769, -1.795], [1.692, 3.384, -1.795], [1.692, 6.769, -1.795], [0.0, 6.769, -0.598], [0.0, 3.384, -0.598], [3.384, 6.769, -0.598], [3.384, 3.384, -0.598], [0.0, 1.692, 0.598], [0.0, 5.077, 0.598], [3.384, 1.692, 0.598], [3.384, 5.077, 0.598], [1.692, 5.077, 1.795], [1.692, 1.692, 1.795], [5.077, 5.077, 1.795], [5.077, 1.692, 1.795], [1.692, 6.769, 2.992], [1.692, 3.384, 2.992], [5.077, 6.769, 2.992], [5.077, 3.384, 2.992], [3.385, 3.385, 4.182], [3.384, 6.77, 4.182], [-0.0, 3.385, 4.198], [0.0, 6.77, 4.198], [3.384, 5.078, 5.374], [3.384, 1.693, 5.376], [-0.001, 5.077, 5.403], [-0.001, 1.693, 5.404], [1.712, 5.079, 6.586], [5.056, 5.078, 6.586], [5.056, 1.694, 6.589], [1.712, 1.695, 6.588], [1.717, 0.002, 7.786], [5.052, 3.387, 7.788], [5.048, 6.768, 7.788], [1.72, 3.39, 7.789], [6.768, 6.77, 8.918], [6.77, 3.39, 8.92], [3.379, 6.77, 9.049], [3.389, 3.389, 9.05], [6.768, 1.694, 10.087], [6.768, 5.082, 10.098], [3.385, 1.694, 10.277], [3.385, 5.08, 10.282], [5.166, 1.703, 11.379], [1.602, 1.688, 11.378], [5.162, 5.093, 11.394], [1.607, 5.069, 11.392], [1.335, 6.754, 12.573], [5.439, 3.406, 12.571], [1.275, 3.366, 12.575], [5.49, 0.028, 12.583], [2.668, 6.527, 14.898], [4.168, 3.704, 14.91], [5.373, 0.974, 15.046], [1.462, 2.501, 15.045], [0.038, 5.123, 15.121], [4.701, 5.753, 16.901], [2.147, 4.486, 16.897], [6.12, 3.041, 16.918], [0.722, 0.441, 16.914], [3.415, 1.731, 16.919], [2.737, 6.486, 18.874], [0.044, 5.12, 18.794], [4.108, 3.752, 18.873], [1.399, 2.436, 18.845], [5.438, 1.043, 18.849], [0.713, 0.393, 20.75], [4.79, 5.795, 20.755], [2.053, 4.436, 20.757], [6.142, 3.088, 20.758], [3.419, 1.743, 20.768], [5.482, 1.055, 22.664], [2.757, 6.473, 22.64], [0.027, 5.118, 22.644], [4.077, 3.781, 22.662], [1.388, 2.409, 22.722]]}}, {"contact_face": "(111)", "contact_strains_percent": [-1.1, -4.8], "area_angstrom2": 68.7, "formula": "Ag60As60B54", "electron_barrier_eV": 1.54, "hole_barrier_eV": 0.22, "interface_energy_J_per_m2": 0.79, "rough_electron_barriers_at_the_semiconductors_upper_and_lower_faces_from_the_field_in_its_middle_eV": [1.63, 1.44], "k_mesh": [4, 4, 1], "largest_force_eV_per_angstrom": 0.034, "relaxation_settled": true, "thickest_mixed_layer_angstrom": 0.0, "contact_atoms": 60, "contact_atoms_over_3.6_angstrom_from_the_semiconductors": 41, "structure_from_the_learned_potential": {"lattice_angstrom": [[3.384, 6.769, 0.0], [-6.769, 6.769, 0.0], [2.581, -3.484, 38.604]], "species": ["Ag", "Ag", "Ag", "Ag", "Ag", "Ag", "Ag", "Ag", "Ag", "Ag", "Ag", "Ag", "Ag", "Ag", "Ag", "Ag", "Ag", "Ag", "Ag", "Ag", "As", "As", "As", "As", "As", "As", "B", "B", "B", "B", "B", "B", "As", "As", "As", "As", "As", "As", "B", "B", "B", "B", "B", "B", "As", "As", "As", "As", "As", "As", "B", "B", "B", "B", "B", "B", "As", "As", "As", "As", "As", "As", "B", "B", "B", "B", "B", "B", "As", "As", "As", "As", "As", "As", "B", "B", "B", "B", "B", "B", "As", "As", "As", "As", "As", "As", "B", "B", "B", "B", "B", "B", "As", "As", "As", "As", "As", "As", "B", "B", "B", "B", "B", "B", "As", "As", "As", "As", "As", "As", "B", "B", "B", "B", "B", "B", "As", "As", "As", "As", "As", "As", "B", "B", "B", "B", "B", "B", "As", "As", "As", "As", "As", "As", "Ag", "Ag", "Ag", "Ag", "Ag", "Ag", "Ag", "Ag", "Ag", "Ag", "Ag", "Ag", "Ag", "Ag", "Ag", "Ag", "Ag", "Ag", "Ag", "Ag", "Ag", "Ag", "Ag", "Ag", "Ag", "Ag", "Ag", "Ag", "Ag", "Ag", "Ag", "Ag", "Ag", "Ag", "Ag", "Ag", "Ag", "Ag", "Ag", "Ag"], "cartesian_positions_angstrom": [[-1.194, 2.93, -16.372], [-5.246, 9.024, -16.372], [-0.531, 10.364, -16.351], [-4.595, 6.298, -16.351], [2.858, 6.97, -16.336], [-1.88, 5.625, -16.318], [-2.549, 8.343, -16.319], [0.156, 7.657, -16.298], [-3.245, 11.052, -16.244], [0.817, 4.952, -16.216], [-0.032, 1.767, -14.04], [0.659, 9.223, -13.967], [-4.104, 7.838, -13.976], [-1.396, 7.142, -13.936], [-3.423, 5.145, -13.93], [-2.041, 9.902, -13.92], [1.337, 6.493, -13.86], [-4.778, 10.554, -13.834], [-2.72, 12.606, -13.809], [-0.734, 4.451, -13.785], [-5.066, 7.187, -11.375], [-1.695, 2.967, -11.372], [1.69, 7.182, -11.345], [-5.07, 9.744, -11.343], [-1.678, 7.196, -11.335], [-1.701, 9.732, -11.332], [-0.002, 3.292, -10.176], [0.006, 0.097, -10.177], [0.002, 10.064, -10.173], [-3.382, 6.864, -10.172], [-3.385, 10.056, -10.158], [0.003, 6.872, -10.158], [0.001, 5.08, -9.085], [-3.382, 11.849, -9.085], [-3.381, 5.08, -9.087], [0.002, 1.695, -8.874], [-3.385, 8.46, -8.865], [0.005, 8.468, -8.866], [-5.074, 5.079, -7.847], [1.693, 5.079, -7.848], [-1.691, 5.079, -7.846], [-5.077, 8.462, -7.704], [-1.69, 8.463, -7.704], [1.696, 8.464, -7.704], [1.693, 6.744, -6.581], [1.694, 3.414, -6.582], [-1.689, 3.414, -6.58], [-1.692, 10.184, -6.581], [-1.69, 6.744, -6.58], [-5.077, 6.744, -6.58], [-6.769, 6.751, -5.383], [0.002, 3.405, -5.383], [0.001, 6.751, -5.383], [-3.383, 3.404, -5.384], [-3.384, 6.752, -5.384], [-3.384, 10.173, -5.383], [0.001, 1.694, -4.199], [0.001, 5.078, -4.176], [0.001, 8.463, -4.199], [-3.384, 5.078, -4.177], [-3.384, 8.463, -4.199], [-3.384, 11.847, -4.176], [-5.077, 5.077, -2.992], [-5.077, 8.461, -2.992], [1.692, 5.077, -2.992], [-1.692, 1.692, -2.992], [-1.692, 5.077, -2.992], [-1.692, 8.461, -2.992], [-5.077, 6.769, -1.795], [-5.077, 10.154, -1.795], [1.692, 6.769, -1.795], [-1.692, 3.384, -1.795], [-1.692, 6.769, -1.795], [-1.692, 10.154, -1.795], [-3.384, 3.384, -0.598], [-3.384, 6.769, -0.598], [-3.384, 10.154, -0.598], [-6.769, 6.769, -0.598], [0.0, 3.384, -0.598], [0.0, 6.769, -0.598], [-3.384, 5.077, 0.598], [-3.384, 8.461, 0.598], [-3.384, 11.846, 0.598], [0.0, 1.692, 0.598], [0.0, 5.077, 0.598], [0.0, 8.461, 0.598], [-1.692, 1.692, 1.795], [-1.692, 5.077, 1.795], [-1.692, 8.461, 1.795], [-5.077, 5.077, 1.795], [-5.077, 8.461, 1.795], [1.692, 5.077, 1.795], [-1.692, 3.384, 2.992], [-1.692, 6.769, 2.992], [-1.692, 10.154, 2.992], [-5.077, 6.769, 2.992], [-5.077, 10.154, 2.992], [1.692, 6.769, 2.992], [-6.771, 6.779, 4.186], [-0.005, 3.396, 4.193], [0.0, 6.768, 4.19], [-3.38, 3.37, 4.192], [-3.385, 6.757, 4.186], [-3.386, 10.154, 4.179], [-0.014, 1.706, 5.389], [-0.007, 5.089, 5.401], [0.008, 8.447, 5.4], [-3.371, 5.06, 5.386], [-3.38, 8.458, 5.367], [-3.393, 11.85, 5.369], [-1.697, 11.814, 6.54], [-5.075, 8.492, 6.545], [-1.698, 8.414, 6.57], [1.694, 5.119, 6.579], [-1.694, 5.064, 6.624], [-1.691, 1.697, 6.629], [-5.079, 6.768, 7.673], [-1.698, 10.098, 7.735], [1.692, 3.438, 7.75], [-1.702, 6.753, 7.835], [1.693, 6.78, 7.848], [-1.692, 3.382, 7.855], [-3.383, 10.15, 8.926], [-3.466, 6.758, 8.947], [-6.686, 6.768, 8.95], [-0.057, 10.115, 8.999], [0.049, 3.418, 9.027], [-0.017, 6.767, 9.065], [-2.995, 11.828, 10.106], [-3.758, 8.473, 10.118], [-3.816, 5.065, 10.125], [0.43, 1.686, 10.14], [-0.073, 8.466, 10.218], [0.05, 5.084, 10.249], [-1.905, 8.798, 12.219], [1.506, 5.438, 12.426], [-1.227, 6.078, 12.503], [-0.554, 3.404, 12.523], [-3.274, 4.121, 12.589], [0.813, 8.18, 12.603], [0.122, 0.739, 12.628], [-3.916, 6.799, 12.649], [-4.576, 9.495, 12.678], [-2.615, 11.549, 12.681], [-0.775, 7.659, 14.925], [-1.438, 10.354, 14.95], [1.939, 6.982, 14.942], [-0.072, 4.963, 14.962], [-2.107, 2.936, 14.976], [-3.44, 8.356, 15.011], [-2.774, 5.641, 15.012], [-4.15, 11.064, 15.029], [-5.49, 6.326, 15.026], [0.597, 2.268, 15.03], [-1.622, 4.471, 17.414], [-2.294, 7.186, 17.426], [-5.004, 7.864, 17.44], [-0.278, 9.206, 17.392], [-2.975, 9.892, 17.438], [1.082, 3.8, 17.44], [-4.332, 5.148, 17.416], [-3.656, 12.604, 17.422], [0.408, 6.505, 17.391], [-0.955, 1.763, 17.413], [-1.128, 6.023, 19.845], [-1.822, 8.719, 19.885], [-4.521, 9.402, 19.888], [-3.176, 3.986, 19.832], [-2.496, 11.433, 19.85], [1.57, 5.339, 19.848], [-3.84, 6.706, 19.855], [0.21, 0.61, 19.847], [0.878, 8.046, 19.848], [-0.465, 3.313, 19.854]]}, "structure_relaxed_in_r2scan": {"lattice_angstrom": [[3.384, 6.769, 0.0], [-6.769, 6.769, 0.0], [2.638, -3.494, 38.584]], "species": ["Ag", "Ag", "Ag", "Ag", "Ag", "Ag", "Ag", "Ag", "Ag", "Ag", "Ag", "Ag", "Ag", "Ag", "Ag", "Ag", "Ag", "Ag", "Ag", "Ag", "As", "As", "As", "As", "As", "As", "B", "B", "B", "B", "B", "B", "As", "As", "As", "As", "As", "As", "B", "B", "B", "B", "B", "B", "As", "As", "As", "As", "As", "As", "B", "B", "B", "B", "B", "B", "As", "As", "As", "As", "As", "As", "B", "B", "B", "B", "B", "B", "As", "As", "As", "As", "As", "As", "B", "B", "B", "B", "B", "B", "As", "As", "As", "As", "As", "As", "B", "B", "B", "B", "B", "B", "As", "As", "As", "As", "As", "As", "B", "B", "B", "B", "B", "B", "As", "As", "As", "As", "As", "As", "B", "B", "B", "B", "B", "B", "As", "As", "As", "As", "As", "As", "B", "B", "B", "B", "B", "B", "As", "As", "As", "As", "As", "As", "Ag", "Ag", "Ag", "Ag", "Ag", "Ag", "Ag", "Ag", "Ag", "Ag", "Ag", "Ag", "Ag", "Ag", "Ag", "Ag", "Ag", "Ag", "Ag", "Ag", "Ag", "Ag", "Ag", "Ag", "Ag", "Ag", "Ag", "Ag", "Ag", "Ag", "Ag", "Ag", "Ag", "Ag", "Ag", "Ag", "Ag", "Ag", "Ag", "Ag"], "cartesian_positions_angstrom": [[-1.195, 2.924, -16.37], [-5.25, 9.017, -16.38], [-0.53, 10.36, -16.347], [-4.595, 6.292, -16.357], [2.857, 6.967, -16.331], [-1.878, 5.62, -16.326], [-2.554, 8.336, -16.327], [0.151, 7.655, -16.295], [-3.244, 11.048, -16.247], [0.816, 4.946, -16.228], [-0.016, 1.754, -14.045], [0.675, 9.209, -13.969], [-4.095, 7.826, -13.988], [-1.385, 7.13, -13.932], [-3.412, 5.132, -13.958], [-2.031, 9.888, -13.921], [1.353, 6.481, -13.862], [-4.77, 10.544, -13.843], [-2.702, 12.594, -13.815], [-0.729, 4.436, -13.797], [-5.075, 7.176, -11.363], [-1.693, 2.986, -11.355], [1.683, 7.173, -11.34], [-5.069, 9.76, -11.339], [-1.683, 7.186, -11.323], [-1.7, 9.741, -11.323], [0.001, 3.295, -10.171], [0.0, 0.096, -10.176], [0.001, 10.067, -10.168], [-3.385, 6.861, -10.171], [-3.386, 10.058, -10.154], [0.003, 6.869, -10.153], [0.002, 5.079, -9.066], [-3.384, 11.848, -9.069], [-3.385, 5.079, -9.069], [0.0, 1.694, -8.873], [-3.389, 8.458, -8.864], [0.003, 8.468, -8.864], [-5.076, 5.08, -7.839], [1.694, 5.08, -7.838], [-1.692, 5.08, -7.839], [-5.079, 8.461, -7.704], [-1.692, 8.463, -7.704], [1.695, 8.464, -7.704], [1.692, 6.746, -6.576], [1.693, 3.41, -6.577], [-1.69, 3.412, -6.577], [-1.693, 10.18, -6.578], [-1.691, 6.746, -6.576], [-5.079, 6.745, -6.575], [-6.77, 6.75, -5.38], [0.001, 3.406, -5.381], [0.0, 6.751, -5.381], [-3.384, 3.405, -5.382], [-3.384, 6.751, -5.382], [-3.384, 10.174, -5.381], [0.0, 1.693, -4.197], [0.0, 5.078, -4.175], [-0.0, 8.463, -4.197], [-3.384, 5.078, -4.176], [-3.384, 8.462, -4.196], [-3.385, 11.846, -4.175], [-5.077, 5.077, -2.992], [-5.077, 8.461, -2.992], [1.692, 5.077, -2.992], [-1.692, 1.692, -2.992], [-1.692, 5.077, -2.992], [-1.692, 8.461, -2.992], [-5.077, 6.769, -1.795], [-5.077, 10.154, -1.795], [1.692, 6.769, -1.795], [-1.692, 3.384, -1.795], [-1.692, 6.769, -1.795], [-1.692, 10.154, -1.795], [-3.384, 3.384, -0.598], [-3.384, 6.769, -0.598], [-3.384, 10.154, -0.598], [-6.769, 6.769, -0.598], [0.0, 3.384, -0.598], [0.0, 6.769, -0.598], [-3.384, 5.077, 0.598], [-3.384, 8.461, 0.598], [-3.384, 11.846, 0.598], [0.0, 1.692, 0.598], [0.0, 5.077, 0.598], [0.0, 8.461, 0.598], [-1.692, 1.692, 1.795], [-1.692, 5.077, 1.795], [-1.692, 8.461, 1.795], [-5.077, 5.077, 1.795], [-5.077, 8.461, 1.795], [1.692, 5.077, 1.795], [-1.692, 3.384, 2.992], [-1.692, 6.769, 2.992], [-1.692, 10.154, 2.992], [-5.077, 6.769, 2.992], [-5.077, 10.154, 2.992], [1.692, 6.769, 2.992], [-6.77, 6.779, 4.186], [-0.004, 3.396, 4.193], [0.0, 6.769, 4.189], [-3.381, 3.372, 4.191], [-3.384, 6.759, 4.185], [-3.385, 10.154, 4.178], [-0.013, 1.707, 5.387], [-0.008, 5.09, 5.399], [0.007, 8.448, 5.398], [-3.374, 5.061, 5.386], [-3.383, 8.458, 5.366], [-3.391, 11.85, 5.369], [-1.696, 11.817, 6.543], [-5.076, 8.493, 6.545], [-1.699, 8.419, 6.567], [1.694, 5.119, 6.576], [-1.694, 5.068, 6.616], [-1.692, 1.699, 6.62], [-5.078, 6.771, 7.678], [-1.703, 10.1, 7.734], [1.694, 3.438, 7.748], [-1.71, 6.755, 7.825], [1.702, 6.783, 7.837], [-1.69, 3.385, 7.841], [-3.384, 10.16, 8.929], [-3.46, 6.765, 8.95], [-6.69, 6.774, 8.956], [-0.051, 10.135, 8.99], [0.044, 3.411, 9.024], [-0.017, 6.77, 9.053], [-3.016, 11.835, 10.103], [-3.742, 8.479, 10.1], [-3.804, 5.075, 10.118], [0.409, 1.683, 10.144], [-0.025, 8.479, 10.211], [0.025, 5.079, 10.247], [-1.937, 8.786, 12.157], [1.505, 5.432, 12.41], [-1.244, 6.074, 12.499], [-0.565, 3.404, 12.539], [-3.283, 4.111, 12.584], [0.785, 8.172, 12.611], [0.104, 0.735, 12.63], [-3.936, 6.793, 12.656], [-4.597, 9.49, 12.669], [-2.617, 11.538, 12.684], [-0.79, 7.658, 14.902], [-1.447, 10.355, 14.953], [1.926, 6.984, 14.944], [-0.076, 4.962, 14.942], [-2.116, 2.936, 14.982], [-3.452, 8.353, 14.998], [-2.78, 5.638, 15.008], [-4.16, 11.061, 15.013], [-5.502, 6.329, 15.035], [0.587, 2.266, 15.028], [-1.617, 4.47, 17.403], [-2.287, 7.183, 17.409], [-5.0, 7.865, 17.433], [-0.265, 9.195, 17.388], [-2.964, 9.884, 17.424], [1.09, 3.796, 17.422], [-4.325, 5.144, 17.416], [-3.646, 12.593, 17.422], [0.417, 6.495, 17.38], [-0.948, 1.757, 17.419], [-1.111, 6.025, 19.826], [-1.804, 8.722, 19.869], [-4.501, 9.407, 19.865], [-3.15, 3.981, 19.821], [-2.475, 11.432, 19.842], [1.587, 5.342, 19.837], [-3.817, 6.704, 19.837], [0.235, 0.606, 19.838], [0.896, 8.043, 19.838], [-0.44, 3.31, 19.836]]}}, {"contact_face": "(110)", "contact_strains_percent": [1.0, -4.8], "area_angstrom2": 68.7, "formula": "Ag54As60B54", "electron_barrier_eV": 1.56, "hole_barrier_eV": 0.2, "interface_energy_J_per_m2": 0.87, "rough_electron_barriers_at_the_semiconductors_upper_and_lower_faces_from_the_field_in_its_middle_eV": [1.44, 1.68], "k_mesh": [4, 4, 1], "largest_force_eV_per_angstrom": 0.032, "relaxation_settled": true, "thickest_mixed_layer_angstrom": 0.0, "contact_atoms": 54, "contact_atoms_over_3.6_angstrom_from_the_semiconductors": 40, "structure_from_the_learned_potential": {"lattice_angstrom": [[6.769, 0.0, 0.0], [0.0, 10.154, 0.0], [2.023, -4.393, 37.854]], "species": ["Ag", "Ag", "Ag", "Ag", "Ag", "Ag", "Ag", "Ag", "Ag", "Ag", "Ag", "Ag", "Ag", "Ag", "Ag", "Ag", "Ag", "Ag", "As", "As", "As", "As", "As", "As", "B", "B", "B", "B", "B", "B", "As", "As", "As", "As", "As", "As", "B", "B", "B", "B", "B", "B", "As", "As", "As", "As", "As", "As", "B", "B", "B", "B", "B", "B", "As", "As", "As", "As", "As", "As", "B", "B", "B", "B", "B", "B", "As", "As", "As", "As", "As", "As", "B", "B", "B", "B", "B", "B", "As", "As", "As", "As", "As", "As", "B", "B", "B", "B", "B", "B", "As", "As", "As", "As", "As", "As", "B", "B", "B", "B", "B", "B", "As", "As", "As", "As", "As", "As", "B", "B", "B", "B", "B", "B", "As", "As", "As", "As", "As", "As", "B", "B", "B", "B", "B", "B", "As", "As", "As", "As", "As", "As", "Ag", "Ag", "Ag", "Ag", "Ag", "Ag", "Ag", "Ag", "Ag", "Ag", "Ag", "Ag", "Ag", "Ag", "Ag", "Ag", "Ag", "Ag", "Ag", "Ag", "Ag", "Ag", "Ag", "Ag", "Ag", "Ag", "Ag", "Ag", "Ag", "Ag", "Ag", "Ag", "Ag", "Ag", "Ag", "Ag"], "cartesian_positions_angstrom": [[3.604, 1.25, -14.095], [1.375, 8.023, -14.072], [5.86, 4.64, -14.039], [1.356, 2.966, -14.052], [5.852, 9.704, -14.046], [3.638, 6.349, -13.987], [1.339, 0.411, -12.691], [5.826, 2.078, -12.612], [1.379, 5.507, -12.574], [3.682, 8.869, -12.545], [3.582, 3.8, -12.553], [5.884, 7.203, -12.54], [1.391, 8.125, -11.201], [3.554, 1.15, -11.2], [5.868, 4.616, -11.174], [1.279, 2.92, -11.102], [3.599, 6.376, -10.926], [5.997, 9.87, -10.868], [3.388, 8.446, -9.12], [6.771, 1.663, -9.094], [0.011, 8.0, -8.933], [3.394, 4.733, -8.903], [6.75, 5.44, -8.896], [3.383, 2.167, -8.907], [5.032, 8.405, -7.848], [5.126, 1.783, -7.83], [1.739, 8.401, -7.825], [1.655, 1.724, -7.82], [1.691, 5.072, -7.74], [5.072, 5.084, -7.699], [5.081, 0.011, -6.683], [1.703, 10.145, -6.661], [1.636, 3.376, -6.557], [1.74, 6.768, -6.552], [5.026, 6.782, -6.544], [5.127, 3.393, -6.535], [3.392, -0.007, -5.438], [3.379, 3.383, -5.392], [3.382, 6.773, -5.327], [0.002, 0.004, -5.442], [0.001, 3.386, -5.323], [0.0, 6.773, -5.39], [3.385, 1.681, -4.208], [3.384, 5.07, -4.177], [3.386, 8.479, -4.186], [0.001, 1.676, -4.188], [0.001, 5.088, -4.175], [0.0, 8.474, -4.207], [5.077, 8.461, -2.992], [5.077, 1.692, -2.992], [5.077, 5.077, -2.992], [1.692, 8.461, -2.992], [1.692, 1.692, -2.992], [1.692, 5.077, -2.992], [5.077, 0.0, -1.795], [5.077, 3.384, -1.795], [5.077, 6.769, -1.795], [1.692, 0.0, -1.795], [1.692, 3.384, -1.795], [1.692, 6.769, -1.795], [0.0, 6.769, -0.598], [0.0, 0.0, -0.598], [0.0, 3.384, -0.598], [3.384, 6.769, -0.598], [3.384, 0.0, -0.598], [3.384, 3.384, -0.598], [0.0, 8.461, 0.598], [0.0, 1.692, 0.598], [0.0, 5.077, 0.598], [3.384, 8.461, 0.598], [3.384, 1.692, 0.598], [3.384, 5.077, 0.598], [1.692, 5.077, 1.795], [1.692, 8.461, 1.795], [1.692, 1.692, 1.795], [5.077, 5.077, 1.795], [5.077, 8.461, 1.795], [5.077, 1.692, 1.795], [1.692, 6.769, 2.992], [1.692, 0.0, 2.992], [1.692, 3.384, 2.992], [5.077, 6.769, 2.992], [5.077, 0.0, 2.992], [5.077, 3.384, 2.992], [3.384, 3.382, 4.196], [3.384, 6.767, 4.196], [3.384, -0.002, 4.196], [-0.001, 3.383, 4.18], [-0.001, 6.767, 4.179], [-0.0, -0.002, 4.179], [3.384, 5.075, 5.4], [3.384, 8.46, 5.399], [3.384, 1.69, 5.4], [-0.0, 5.076, 5.369], [-0.0, 8.46, 5.367], [-0.001, 1.69, 5.369], [5.097, 5.074, 6.58], [1.67, 5.076, 6.581], [5.098, 8.459, 6.578], [1.669, 8.458, 6.578], [5.097, 1.687, 6.581], [1.669, 1.689, 6.581], [5.107, 3.38, 7.775], [5.108, 6.769, 7.775], [1.658, 10.148, 7.775], [1.663, 3.383, 7.778], [1.666, 6.768, 7.78], [5.099, 10.148, 7.782], [3.387, 3.381, 8.898], [3.391, 6.768, 8.901], [3.372, 10.146, 8.902], [6.768, 6.768, 9.046], [6.767, 3.38, 9.046], [6.766, 10.147, 9.047], [3.37, 1.688, 10.058], [3.398, 5.076, 10.059], [3.378, 8.456, 10.073], [0.01, 5.077, 10.28], [6.758, 1.686, 10.283], [6.761, 8.457, 10.287], [1.808, 5.083, 11.348], [4.957, 1.67, 11.352], [1.778, 1.693, 11.37], [4.993, 5.078, 11.374], [4.971, 8.465, 11.375], [1.777, 8.444, 11.378], [2.106, 10.148, 12.529], [4.671, 3.37, 12.531], [4.652, 6.77, 12.544], [2.083, 3.397, 12.551], [2.1, 6.748, 12.586], [4.661, 0.0, 12.604], [5.606, 1.889, 14.775], [1.153, 5.383, 14.797], [1.112, 0.211, 14.904], [5.646, 7.027, 14.912], [3.362, 3.617, 14.922], [3.408, 8.744, 14.948], [1.088, 2.778, 16.295], [5.649, 4.474, 16.294], [5.656, 9.582, 16.377], [1.124, 7.856, 16.366], [3.382, 6.172, 16.379], [3.378, 1.105, 16.388], [1.106, 5.307, 17.79], [5.642, 1.955, 17.806], [3.372, 3.636, 17.803], [5.642, 7.022, 17.825], [1.13, 0.261, 17.835], [3.385, 8.714, 17.846], [3.367, 6.166, 19.32], [3.392, 1.105, 19.34], [1.125, 7.864, 19.336], [5.626, 4.475, 19.312], [1.121, 2.788, 19.32], [5.644, 9.568, 19.343], [1.109, 5.316, 20.795], [1.135, 0.258, 20.824], [5.63, 7.018, 20.8], [3.374, 3.63, 20.802], [5.643, 1.949, 20.823], [3.384, 8.718, 20.818], [5.634, 4.473, 22.289], [5.64, 9.568, 22.301], [3.362, 6.166, 22.26], [1.124, 2.785, 22.308], [3.393, 1.105, 22.312], [1.125, 7.864, 22.287]]}, "structure_relaxed_in_r2scan": {"lattice_angstrom": [[6.769, 0.0, 0.0], [0.0, 10.154, 0.0], [1.997, -4.372, 37.761]], "species": ["Ag", "Ag", "Ag", "Ag", "Ag", "Ag", "Ag", "Ag", "Ag", "Ag", "Ag", "Ag", "Ag", "Ag", "Ag", "Ag", "Ag", "Ag", "As", "As", "As", "As", "As", "As", "B", "B", "B", "B", "B", "B", "As", "As", "As", "As", "As", "As", "B", "B", "B", "B", "B", "B", "As", "As", "As", "As", "As", "As", "B", "B", "B", "B", "B", "B", "As", "As", "As", "As", "As", "As", "B", "B", "B", "B", "B", "B", "As", "As", "As", "As", "As", "As", "B", "B", "B", "B", "B", "B", "As", "As", "As", "As", "As", "As", "B", "B", "B", "B", "B", "B", "As", "As", "As", "As", "As", "As", "B", "B", "B", "B", "B", "B", "As", "As", "As", "As", "As", "As", "B", "B", "B", "B", "B", "B", "As", "As", "As", "As", "As", "As", "B", "B", "B", "B", "B", "B", "As", "As", "As", "As", "As", "As", "Ag", "Ag", "Ag", "Ag", "Ag", "Ag", "Ag", "Ag", "Ag", "Ag", "Ag", "Ag", "Ag", "Ag", "Ag", "Ag", "Ag", "Ag", "Ag", "Ag", "Ag", "Ag", "Ag", "Ag", "Ag", "Ag", "Ag", "Ag", "Ag", "Ag", "Ag", "Ag", "Ag", "Ag", "Ag", "Ag"], "cartesian_positions_angstrom": [[3.624, 1.225, -14.055], [1.397, 8.011, -14.052], [5.875, 4.613, -14.022], [1.372, 2.947, -14.026], [5.873, 9.685, -14.015], [3.654, 6.332, -13.976], [1.356, 0.396, -12.633], [5.85, 2.048, -12.553], [1.399, 5.486, -12.539], [3.705, 8.84, -12.481], [3.601, 3.773, -12.49], [5.898, 7.175, -12.502], [1.397, 8.072, -11.205], [3.585, 1.104, -11.172], [5.9, 4.595, -11.17], [1.313, 2.906, -11.079], [3.622, 6.337, -10.93], [6.044, 9.868, -10.816], [3.377, 8.466, -9.136], [6.761, 1.709, -9.09], [0.009, 8.052, -8.926], [3.382, 4.742, -8.906], [6.742, 5.437, -8.906], [3.372, 2.127, -8.9], [5.038, 8.419, -7.851], [5.108, 1.779, -7.825], [1.728, 8.422, -7.826], [1.651, 1.726, -7.816], [1.679, 5.076, -7.762], [5.067, 5.086, -7.722], [5.075, 0.012, -6.681], [1.699, 10.151, -6.656], [1.633, 3.388, -6.563], [1.736, 6.766, -6.569], [5.019, 6.777, -6.559], [5.117, 3.402, -6.543], [3.389, -0.002, -5.436], [3.375, 3.388, -5.396], [3.377, 6.774, -5.337], [-0.001, 0.004, -5.442], [-0.003, 3.389, -5.331], [-0.004, 6.776, -5.402], [3.384, 1.687, -4.209], [3.382, 5.069, -4.181], [3.385, 8.478, -4.191], [-0.001, 1.678, -4.192], [-0.001, 5.092, -4.181], [-0.001, 8.471, -4.212], [5.077, 8.461, -2.992], [5.077, 1.692, -2.992], [5.077, 5.077, -2.992], [1.692, 8.461, -2.992], [1.692, 1.692, -2.992], [1.692, 5.077, -2.992], [5.077, 0.0, -1.795], [5.077, 3.384, -1.795], [5.077, 6.769, -1.795], [1.692, 0.0, -1.795], [1.692, 3.384, -1.795], [1.692, 6.769, -1.795], [0.0, 6.769, -0.598], [0.0, 0.0, -0.598], [0.0, 3.384, -0.598], [3.384, 6.769, -0.598], [3.384, 0.0, -0.598], [3.384, 3.384, -0.598], [0.0, 8.461, 0.598], [0.0, 1.692, 0.598], [0.0, 5.077, 0.598], [3.384, 8.461, 0.598], [3.384, 1.692, 0.598], [3.384, 5.077, 0.598], [1.692, 5.077, 1.795], [1.692, 8.461, 1.795], [1.692, 1.692, 1.795], [5.077, 5.077, 1.795], [5.077, 8.461, 1.795], [5.077, 1.692, 1.795], [1.692, 6.769, 2.992], [1.692, 0.0, 2.992], [1.692, 3.384, 2.992], [5.077, 6.769, 2.992], [5.077, 0.0, 2.992], [5.077, 3.384, 2.992], [3.385, 3.383, 4.199], [3.385, 6.768, 4.198], [3.385, -0.002, 4.198], [-0.0, 3.383, 4.183], [-0.0, 6.768, 4.182], [0.001, -0.002, 4.182], [3.385, 5.075, 5.403], [3.384, 8.459, 5.402], [3.384, 1.69, 5.402], [-0.0, 5.076, 5.374], [0.0, 8.459, 5.373], [-0.0, 1.689, 5.374], [5.097, 5.074, 6.587], [1.672, 5.075, 6.587], [5.097, 8.46, 6.585], [1.672, 8.457, 6.585], [5.097, 1.686, 6.587], [1.672, 1.689, 6.587], [5.105, 3.379, 7.782], [5.106, 6.769, 7.782], [1.662, 10.147, 7.782], [1.667, 3.382, 7.784], [1.669, 6.767, 7.786], [5.099, 10.148, 7.788], [3.388, 3.38, 8.913], [3.392, 6.766, 8.917], [3.373, 10.144, 8.917], [6.77, 6.767, 9.044], [6.769, 3.381, 9.046], [6.769, 10.145, 9.047], [3.374, 1.685, 10.077], [3.402, 5.071, 10.08], [3.38, 8.455, 10.095], [0.013, 5.076, 10.272], [6.761, 1.684, 10.273], [6.764, 8.454, 10.28], [1.804, 5.077, 11.363], [4.969, 1.672, 11.364], [1.774, 1.692, 11.384], [5.008, 5.074, 11.39], [4.985, 8.466, 11.388], [1.77, 8.441, 11.399], [2.08, 10.146, 12.548], [4.713, 3.36, 12.55], [4.688, 6.772, 12.558], [2.064, 3.397, 12.566], [2.09, 6.738, 12.598], [4.686, 0.002, 12.61], [5.61, 1.918, 14.805], [1.146, 5.415, 14.82], [1.107, 0.234, 14.928], [5.635, 7.03, 14.939], [3.354, 3.633, 14.957], [3.407, 8.758, 14.957], [1.09, 2.789, 16.294], [5.647, 4.483, 16.299], [5.646, 9.591, 16.365], [1.126, 7.865, 16.365], [3.378, 6.182, 16.369], [3.375, 1.112, 16.387], [1.105, 5.313, 17.803], [5.643, 1.958, 17.818], [3.373, 3.642, 17.821], [5.644, 7.029, 17.826], [1.118, 0.262, 17.841], [3.384, 8.716, 17.856], [3.367, 6.17, 19.295], [3.387, 1.105, 19.309], [1.124, 7.871, 19.318], [5.628, 4.481, 19.299], [1.12, 2.79, 19.307], [5.642, 9.566, 19.331], [1.113, 5.323, 20.77], [1.136, 0.26, 20.797], [5.625, 7.018, 20.773], [3.373, 3.633, 20.773], [5.638, 1.942, 20.796], [3.379, 8.716, 20.79], [5.632, 4.477, 22.254], [5.633, 9.559, 22.276], [3.363, 6.167, 22.239], [1.123, 2.785, 22.279], [3.387, 1.108, 22.282], [1.117, 7.862, 22.264]]}}], "notes_on_the_results": {"notes": ["in cells 1, 2 and 3 the two interfaces together are rich in the semiconductor's anions, as the search could choose among a face's endings and add atoms; a real contact with fewer to draw on could have another barrier", "at hole barriers under 0.23 eV the Fermi level is inside r²SCAN's own valence band, whose holes may hold the barrier up", "the search could add or remove atoms at the chemical potentials given, as if from a reservoir, and the interface energy includes what that gained; had the two crystals been their only source, with pure elements left over, the same cells would give 0.88 J/m², or less if those elements reacted in turn"]}, "run_times": ["structure search with the learned potential PET-MAD, 3 runs (119 to 174 atoms): 780 to 1,115 s each on 16 vCPUs (AMD EPYC).", "r²SCAN relaxation in our DFT code, 3 runs (119 to 174 atoms): 121 to 714 s each on 16 vCPUs (AMD EPYC, Intel Xeon).", "r²SCAN single point in our DFT code (119 atoms): 565 s on 16 vCPUs (Intel Xeon).", "r²SCAN single point in our DFT code, 2 runs (168 to 174 atoms): 347 to 385 s each on 16 vCPUs (Intel Xeon)."]}